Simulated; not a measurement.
{"formula": "HfVP", "space_group": "Pnma", "property": "surface energy and work function", "of": {"face": "(1 0 0)", "termination": "P, with V at 0.72 Å beneath it as cut"}, "method": {"name": "r²SCAN on a slab", "program": "dft", "known_error": "In our r²SCAN tests, work functions were 0.2 eV too low on average and up to 0.7 (37 faces of 16 crystals), and five elements' mean surface energies within 21% of measurement; compounds' are untested."}, "notes": ["The surface stress is rough: in our test on one face of a metal, it went from 0.8 to 1.9 N/m with the mesh and the thickness.", "The cut parts a slightly buckled plane of atoms, and a face that ends in the whole plane can have very different values.", "The cut breaks 22.1 Hf–P (2.64 to 2.80 Å), 22.1 Hf–V (2.90 to 3.22 Å), 7.4 Hf–Hf (3.52 Å) and 7.4 V–P (2.53 Å) bonds per nm², for the two new faces together.", "The slab is bare and stoichiometric. A learned potential (PET-OMat) chose its cut and starting positions, from which r²SCAN relaxed it. A reconstruction may have been missed, and no other thickness was tried.", "The values leave out spin–orbit coupling."], "values": {"surface_energy_J_per_m2": 2.5, "work_function_eV": 4.6, "tensile_surface_stress_averaged_over_directions_N_per_m": 2.3, "outer_atoms_move_out_from_slab_middle_A": {"P": -0.07}}, "structure": {"cell": {"a": 6.556, "b": 3.468, "c": 7.838}, "sites": [["Hf", "4c", 0.0411, 0.25, 0.1684], ["V", "4c", 0.13, 0.25, 0.5577], ["P", "4c", 0.2601, 0.25, 0.8619]], "relaxed_in": "r²SCAN", "starting_structure": "a calculated one from the Materials Project", "slab": {"atoms": 24, "thickness_A": 13.1, "surface_cell": {"a": 3.47, "b": 7.84, "gamma": 90.0}}}, "ground_state": {"method": "r²SCAN", "program": "dft", "energy_above_hull_meV_per_atom": 0, "magnetic_order": "none"}, "run_times": {"this_property": ["The learned potential PET-OMat, first guess at the structure, which DFT may not use (12 atoms): 8 s on 4 vCPUs (Intel Xeon).", "The learned potential PET-OMat, screening and relaxations of candidate slabs, 3 runs (at most 112 atoms): from 35 s (1 face) to 1.9 min (14 faces) on 16 vCPUs, summing to 3.6 min.", "r²SCAN relaxation in a fixed cell, 3 runs (cell with vacuum): from 24 s (24 atoms, 66 k-points, 5 steps) to 2.4 min (60 atoms, 20 k-points, 6 steps) on 16 vCPUs, summing to 3.7 min.", "r²SCAN single point, 6 runs: from 34 s (12 atoms, 1,296 k-points) to 2.7 min (60 atoms, 42 k-points, cell with vacuum) on 16 vCPUs (Intel Xeon), summing to 7.5 min.", "Together these used 3.9 vCPU-hours.", "These runs were for 3 cuts of its faces together."]}}